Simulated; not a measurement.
{"formula": "TmCuS2", "space_group": "Pnma", "property": "infrared spectrum", "method": {"name": "r²SCAN, from the harmonic vibrations at Γ and the Born charges", "program": "our DFT code", "known_error": "In our tests of r²SCAN on 200 measured infrared and Raman lines of 41 crystals, half of the frequencies were within 1.6% and nine in ten within 7%, soft ones worst, but no intensity was compared with a measurement; none of those tests used our PAW files with 4f in the core."}, "notes": ["By symmetry, the optical modes are 8Ag + 4B1g + 8B2g + 4B3g, seen in Raman spectra alone; 7B1u + 3B2u + 7B3u, seen in infrared spectra alone; and 4Au, seen in neither.", "Only a few kinds of bond are examined in naming a mode's motion, so it may also stretch others.", "The lines are at their harmonic, transverse frequencies. Stability away from Γ wasn't calculated. Intensities are areas, averaged over directions and for a mole of the formula as it's written. A relative one has the largest as 100, and is null where symmetry forbids the line. Brackets give the direction of the field that is absorbed. Only the main shares of the kinetic energy are given.", "The remaining notes are on the crystal's structure and ground state.", "Tm is calculated as trivalent, with its 4f electrons held in the core, so their moment and levels are left out. Its PAW file is pslibrary's, regenerated with an added f projector that was set by agreement with VASP.", "Tm's empty 4f level may really lie below the conduction band, and narrow the gap.", "r²SCAN puts Cu's and Ag's filled d levels too high, so such a compound's gap is typically 0.6 to 1.1 eV too narrow, and can close."], "values": {"infrared_active_lines": 17, "strongest_line_cm-1": 194, "its_intensity_km_per_mol": 492, "total_intensity_km_per_mol": 1399, "highest_polar_longitudinal_frequency_cm-1": 373, "lines": [{"frequency_cm-1": 37, "symmetry": "Au", "relative_intensity": null, "raman_active": false, "kinetic_energy": "Tm 52%, Cu 31%, S 16%"}, {"frequency_cm-1": 54, "symmetry": "Ag", "relative_intensity": null, "raman_active": true, "kinetic_energy": "Tm 70%, S 18%"}, {"frequency_cm-1": 62, "symmetry": "B3g", "relative_intensity": null, "raman_active": true, "kinetic_energy": "Tm 86%"}, {"frequency_cm-1": 66, "symmetry": "B3u (∥ a)", "relative_intensity": 0, "raman_active": false, "kinetic_energy": "Cu 45%, Tm 36%, S 19%"}, {"frequency_cm-1": 68, "symmetry": "B1g", "relative_intensity": null, "raman_active": true, "kinetic_energy": "Tm 85%"}, {"frequency_cm-1": 68, "symmetry": "B2u (∥ b)", "relative_intensity": 0, "raman_active": false, "kinetic_energy": "Cu 75%, Tm 23%"}, {"frequency_cm-1": 69, "symmetry": "Au", "relative_intensity": null, "raman_active": false, "kinetic_energy": "Cu 65%, Tm 31%"}, {"frequency_cm-1": 76, "symmetry": "B1u (∥ c)", "relative_intensity": 1, "raman_active": false, "kinetic_energy": "Cu 81%, S 17%"}, {"frequency_cm-1": 78, "symmetry": "B2g", "relative_intensity": null, "raman_active": true, "kinetic_energy": "Cu 75%"}, {"frequency_cm-1": 79, "symmetry": "Ag", "relative_intensity": null, "raman_active": true, "kinetic_energy": "Cu 68%, Tm 24%"}, {"frequency_cm-1": 86, "symmetry": "B1g", "relative_intensity": null, "raman_active": true, "kinetic_energy": "Cu 89%"}, {"frequency_cm-1": 86, "symmetry": "B3g", "relative_intensity": null, "raman_active": true, "kinetic_energy": "Cu 92%"}, {"frequency_cm-1": 87, "symmetry": "B2g", "relative_intensity": null, "raman_active": true, "kinetic_energy": "Cu 47%, Tm 40%"}, {"frequency_cm-1": 90, "symmetry": "B3u (∥ a)", "relative_intensity": 5, "raman_active": false, "kinetic_energy": "Cu 66%, Tm 28%"}, {"frequency_cm-1": 92, "symmetry": "Ag", "relative_intensity": null, "raman_active": true, "kinetic_energy": "Cu 72%, Tm 17%"}, {"frequency_cm-1": 100, "symmetry": "B1u (∥ c)", "relative_intensity": 1, "raman_active": false, "kinetic_energy": "Tm 85%"}, {"frequency_cm-1": 106, "symmetry": "B2g", "relative_intensity": null, "raman_active": true, "kinetic_energy": "Tm 70%, Cu 23%"}, {"frequency_cm-1": 124, "symmetry": "B1u (∥ c)", "relative_intensity": 1, "raman_active": false, "kinetic_energy": "Cu 64%, Tm 31%"}, {"frequency_cm-1": 129, "symmetry": "B2g", "relative_intensity": null, "raman_active": true, "kinetic_energy": "Tm 65%, Cu 31%"}, {"frequency_cm-1": 138, "symmetry": "Ag", "relative_intensity": null, "raman_active": true, "kinetic_energy": "Tm 78%, Cu 16%"}, {"frequency_cm-1": 147, "symmetry": "B3u (∥ a)", "relative_intensity": 2, "raman_active": false, "kinetic_energy": "Tm 59%, Cu 39%"}, {"frequency_cm-1": 194, "symmetry": "B2u (∥ b)", "relative_intensity": 100, "raman_active": false, "kinetic_energy": "S 80%, Tm 17%", "motion": "stretches Cu–S"}, {"frequency_cm-1": 200, "symmetry": "Au", "relative_intensity": null, "raman_active": false, "kinetic_energy": "S 85%", "motion": "stretches Cu–S"}, {"frequency_cm-1": 209, "symmetry": "B3u (∥ a)", "relative_intensity": 53, "raman_active": false, "kinetic_energy": "S 77%, Cu 15%", "motion": "stretches Cu–S"}, {"frequency_cm-1": 216, "symmetry": "Ag", "relative_intensity": null, "raman_active": true, "kinetic_energy": "S 77%, Cu 19%", "motion": "stretches Cu–S"}, {"frequency_cm-1": 221, "symmetry": "B1u (∥ c)", "relative_intensity": 51, "raman_active": false, "kinetic_energy": "S 72%, Cu 17%", "motion": "stretches Cu–S"}, {"frequency_cm-1": 233, "symmetry": "B2g", "relative_intensity": null, "raman_active": true, "kinetic_energy": "S 94%"}, {"frequency_cm-1": 233, "symmetry": "B3g", "relative_intensity": null, "raman_active": true, "kinetic_energy": "S 89%"}, {"frequency_cm-1": 239, "symmetry": "Ag", "relative_intensity": null, "raman_active": true, "kinetic_energy": "S 91%"}, {"frequency_cm-1": 240, "symmetry": "B1g", "relative_intensity": null, "raman_active": true, "kinetic_energy": "S 94%", "motion": "stretches Cu–S"}, {"frequency_cm-1": 243, "symmetry": "B1u (∥ c)", "relative_intensity": 6, "raman_active": false, "kinetic_energy": "S 94%", "motion": "stretches Cu–S"}, {"frequency_cm-1": 243, "symmetry": "B3g", "relative_intensity": null, "raman_active": true, "kinetic_energy": "S 95%", "motion": "stretches Cu–S"}, {"frequency_cm-1": 243, "symmetry": "B1g", "relative_intensity": null, "raman_active": true, "kinetic_energy": "S 91%", "motion": "stretches Cu–S"}, {"frequency_cm-1": 243, "symmetry": "B2u (∥ b)", "relative_intensity": 5, "raman_active": false, "kinetic_energy": "S 96%"}, {"frequency_cm-1": 246, "symmetry": "B3u (∥ a)", "relative_intensity": 7, "raman_active": false, "kinetic_energy": "S 87%", "motion": "stretches Cu–S"}, {"frequency_cm-1": 247, "symmetry": "Au", "relative_intensity": null, "raman_active": false, "kinetic_energy": "S 95%"}, {"frequency_cm-1": 248, "symmetry": "B2g", "relative_intensity": null, "raman_active": true, "kinetic_energy": "S 81%, Cu 17%", "motion": "stretches Cu–S"}, {"frequency_cm-1": 257, "symmetry": "B3u (∥ a)", "relative_intensity": 4, "raman_active": false, "kinetic_energy": "S 90%"}, {"frequency_cm-1": 274, "symmetry": "B1u (∥ c)", "relative_intensity": 13, "raman_active": false, "kinetic_energy": "S 87%", "motion": "stretches Cu–S"}, {"frequency_cm-1": 321, "symmetry": "Ag", "relative_intensity": null, "raman_active": true, "kinetic_energy": "S 97%", "motion": "stretches Cu–S"}, {"frequency_cm-1": 322, "symmetry": "B2g", "relative_intensity": null, "raman_active": true, "kinetic_energy": "S 96%", "motion": "stretches Cu–S"}, {"frequency_cm-1": 329, "symmetry": "Ag", "relative_intensity": null, "raman_active": true, "kinetic_energy": "S 93%"}, {"frequency_cm-1": 332, "symmetry": "B1u (∥ c)", "relative_intensity": 13, "raman_active": false, "kinetic_energy": "S 95%"}, {"frequency_cm-1": 352, "symmetry": "B3u (∥ a)", "relative_intensity": 21, "raman_active": false, "kinetic_energy": "S 97%"}, {"frequency_cm-1": 372, "symmetry": "B2g", "relative_intensity": null, "raman_active": true, "kinetic_energy": "S 92%"}]}, "structure": {"cell": {"a": 13.21, "b": 3.896, "c": 6.201}, "sites": [["Tm", "4c", 0.1342, 0.25, 0.0001], ["Cu", "4c", 0.455, 0.25, 0.8798], ["S", "4c", 0.2948, 0.25, 0.7391], ["S", "4c", 0.4602, 0.25, 0.2575]], "relaxed_in": "r²SCAN", "starting_structure": "a calculated one from the Materials Project"}, "ground_state": {"method": "r²SCAN", "program": "our DFT code", "energy_above_hull_meV_per_atom": 0, "magnetic_order_without_4f_moments": "none"}, "notes_on_the_results": {"notes": ["The Born charges, as means over directions and each element's atoms, are 4.10 for Tm, 0.62 for Cu and −2.36 for S. A line's dipole needn't follow from the mean Born charges, since their principal values run from −3.42 to −1.36 for S.", "The remaining notes are on the crystal's structure and ground state.", "The crystal's relaxation began in space group P2_12_12_1 with 16 atoms in the primitive cell, and ended within 0.03 Å of the higher symmetry of space group Pnma."]}, "run_times": {"this_property": ["Our DFT code, r²SCAN DFPT Γ-point phonons, permittivity and Born charges with their ground state (16 atoms, 48 k-points, 384-point k-mesh for the field's response in a reduced basis): 9.7 min on 16 vCPUs (AMD EPYC)."]}}